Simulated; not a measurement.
{"formula": "Nb3Rh3Pt2", "space_group": "Pmmm", "property": "optical response and colour of a metal", "method": {"name": "r²SCAN", "program": "dft", "known_error": "In our tests on 21 metals, its reflectance near 633 nm missed the measured one by 4 percentage points in the median, but by 19 to 28 in copper, TiN and AuAl₂, and in an earlier test by 38 in VN."}, "notes": ["The spectrum is that of independent particles, without local fields or spin–orbit coupling. The free electrons' damping isn't calculated, but taken as 0.1 eV. The transitions between bands are smeared by 0.1 eV, and their lifetimes, which would smooth peaks and dips, are left out.", "A reflectance is a flat surface's at normal incidence, and the colour is that of its mirror reflection in daylight. They and ε are means over polarisations. The film is free-standing and has that mean ε, and the sunlight is AM1.5G. The sphere is far smaller than the wavelength, and a value for a range is a mean over photon energy.", "The lowest plasmon is taken as the first energy at which ε₁ rises through zero with an ε₂ under 2, or under 5 if that zero is sharp. The strongest peak of energy loss can lie far higher. Over 8 eV ε₁ often grazes zero, so the plasmon can be many eV wide, and another zero could have counted. Its energy hasn't been tested against measurement."], "values": {"unscreened_plasma_energy_of_free_electrons_eV": 4.62, "least_unscreened_plasma_energy_over_polarisations_eV": 3.63, "polarisation_of_plasmon_and_onset": "along a", "lowest_plasmon_eV": 12.49, "interband_onset_eV": null, "reflectance_percent": {"450 nm": 62, "550 nm": 65, "633 nm": 65, "650 nm": 66}, "permittivity_at_633_nm": {"ε1": -3.9, "ε2": 39}, "interband_ε2": {"0.5 eV": 72, "0.75 eV": 53, "1 eV": 41, "1.25 eV": 47, "1.5 eV": 51, "2 eV": 38, "3 eV": 22, "5 eV": 11}, "plasmonic_quality_−ε1/ε2_at_633_nm": 0.1, "colour_CIELAB": {"L*": 84, "a*": 0, "b*": 2, "C*": 2}, "sunlight_absorbed_by_an_opaque_piece_percent": 35, "daylight_through_a_10_nm_film_percent": 11, "width_of_hyperbolic_range_eV": 0.0, "absorption_of_a_small_sphere_in_water_um2_per_um3": {"400 to 700 nm": 8.9, "700 to 1350 nm": 2.8}, "mean_interband_ε2_from_800_to_2500_nm": 50}, "structure": {"cell": {"a": 3.936, "b": 3.967, "c": 7.874}, "sites": [["Nb", "1a", 0, 0, 0], ["Nb", "2s", 0.5, 0, 0.2603], ["Rh", "1c", 0, 0, 0.5], ["Rh", "1f", 0.5, 0.5, 0], ["Rh", "1h", 0.5, 0.5, 0.5], ["Pt", "2r", 0, 0.5, 0.2538]], "relaxed_in": "r²SCAN", "starting_structure": "a calculated one from the Alexandria database"}, "ground_state": {"method": "r²SCAN", "program": "dft", "energy_above_hull_meV_per_atom": 33, "magnetic_order": "none"}, "notes_on_the_results": {"notes": ["The free electrons' plasma energy is 4.62 eV (5.3 along a, 4.8 along b and 3.6 along c). The plasmon is given for light polarised along a, where the crystal conducts best. That polarisation's ε₁ first rises through zero at 0.96 eV, but with an ε₂ of 45 that is too damped to count as a plasmon. The lowest zero that is sharp, or has little loss, is the plasmon at 12.49 eV.", "For light polarised along a, the ε₂ of the transitions between bands is already over 1 at 0.3 eV, the lowest energy that is looked at, so no onset is given. A clear window, in which it stays under 1 just above the plasmon, is looked for only where the plasmon lies under 5 eV.", "At 633 nm, by axis, ε is −6.0 + 41i along a, 0.54 + 30i along b and −6.3 + 47i along c. Depending on the polarisation, it reflects 67% along a, 60% along b and 68% along c, a contrast of 9 points by the unrounded values.", "The absorption of a small sphere of it in water has no strong, clear peak between 0.5 and 5 eV, but rises to 43 μm² per μm³ by 5 eV. The sphere's plasmon needs ε₁ near −3.5 and a small ε₂.", "From 2.37 eV to 3.33 eV, ε₁ is negative for one polarisation and positive for another, and that is the widest of several such stretches. But to count as hyperbolic it has to be larger in size than ε₂ in both, and no such range is 0.05 eV wide. Within that stretch it comes nearest at 3.00 eV, where ε is −8.0 + 21i along a, 4.5 + 23i along b and −10 + 21i along c."]}, "run_times": {"this_property": ["r²SCAN single point with independent-particle optics (8 atoms, 486 k-points, 143 bands, k·p interpolation between the k-points): 2.1 min on 4 vCPUs (AMD EPYC)."]}}